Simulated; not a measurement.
{"formula": "Ag3GeTe4", "space_group": "I-42m", "property": "optical response and colour of a metal", "method": {"name": "r²SCAN+rVV10", "program": "dft", "known_error": "In our tests on 21 metals, its reflectance near 633 nm missed the measured one by 4 percentage points in the median, but by 19 to 28 in copper, TiN and AuAl₂, and in an earlier test by 38 in VN."}, "notes": ["The spectrum is that of independent particles, without local fields or spin–orbit coupling. The free electrons' damping isn't calculated, but taken as 0.1 eV. The transitions between bands are smeared by 0.1 eV, and their lifetimes, which would smooth peaks and dips, are left out.", "A reflectance is a flat surface's at normal incidence, and the colour is that of its mirror reflection in daylight. They and ε are means over polarisations. The film is free-standing and has that mean ε, and the sunlight is AM1.5G. The sphere is far smaller than the wavelength, and a value for a range is a mean over photon energy. The dip is the lowest clear local minimum from 390 to 750 nm, and its place is only rough.", "r²SCAN+rVV10 puts the filled d bands of Ag too high, so any transitions from them begin too low, in a true metal by some tenths of an eV.", "The lowest plasmon is taken as the first energy at which ε₁ rises through zero with an ε₂ under 2, or under 5 if that zero is sharp. The strongest peak of energy loss can lie far higher. Over 8 eV ε₁ often grazes zero, so the plasmon can be many eV wide, and another zero could have counted. Its energy hasn't been tested against measurement."], "structure": {"cell": {"a": 6.226, "c": 12.598}, "sites": [["Ag", "2a", 0, 0, 0], ["Ag", "4d", 0, 0.5, 0.25], ["Ge", "2b", 0, 0, 0.5], ["Te", "8i", 0.2403, 0.2403, 0.3782]], "relaxed_in": "r²SCAN+rVV10", "starting_structure": "a calculated one from the Open Quantum Materials Database"}, "values": {"unscreened_plasma_energy_of_free_electrons_eV": 2.71, "least_unscreened_plasma_energy_over_polarisations_eV": 2.66, "polarisation_of_plasmon_and_onset": "none, as they are those of the mean ε", "lowest_plasmon_eV": 13.41, "interband_onset_eV": null, "reflectance_percent": {"450 nm": 25, "550 nm": 20, "633 nm": 25, "650 nm": 26}, "permittivity_at_633_nm": {"ε1": 2.9, "ε2": 5.2}, "dip_in_reflectance": {"wavelength_nm": 580, "reflectance_percent": 19}, "interband_ε2": {"0.5 eV": 15, "0.75 eV": 11, "1 eV": 4.8, "1.25 eV": 4.7, "1.5 eV": 6.4, "2 eV": 4.6, "3 eV": 5.9, "5 eV": 8.7}, "colour_CIELAB": {"L*": 53, "a*": 4, "b*": -8, "C*": 9}, "sunlight_absorbed_by_an_opaque_piece_percent": 69, "daylight_through_a_10_nm_film_percent": 66, "width_of_hyperbolic_range_eV": 0.0, "absorption_of_a_small_sphere_in_water_um2_per_um3": {"400 to 700 nm": 11, "700 to 1350 nm": 11}, "mean_interband_ε2_from_800_to_2500_nm": 7.7}, "ground_state": {"method": "r²SCAN+rVV10", "program": "dft", "energy_above_hull_meV_per_atom": 26, "magnetic_order": "none"}, "notes_on_the_results": {"notes": ["The mean ε₁ first rises through zero at 1.06 eV, but with an ε₂ of 5.0 that is too damped to count as a plasmon. With such a loss a zero counts only if its width is under a fifth of its energy, and this one's width is 0.39 eV. The lowest zero that is sharp, or has little loss, is the plasmon at 13.41 eV.", "Up to 8 eV, the mean ε₂ of the transitions between bands has local peaks of 7.1 at 1.7 eV, 9.9 at 4.2 eV and 9.1 at 5.5 eV. It is already over 1 at 0.3 eV, the lowest energy that is looked at, so no onset is given. A clear window, in which it stays under 1 just above the plasmon, is looked for only where the plasmon lies under 5 eV.", "Between 0.5 and 5 eV, a small sphere of it in water absorbs with its most prominent peak at 1.00 eV, where its cross-section for each volume is 16 μm² per μm³ and ε is −2.5 + 6.1i for the polarisation that absorbs most. By 5 eV that cross-section has risen further, to 42. The sphere's plasmon needs ε₁ near −3.5 and a small ε₂.", "From 1.00 eV to 1.09 eV, ε₁ is negative for one polarisation and positive for another, and that is the widest of several such stretches. But to count as hyperbolic it has to be larger in size than ε₂ in both, and no such range is 0.05 eV wide. Within that stretch it comes nearest at 1.04 eV, where ε is −1.4 + 5.6i across c and 1.2 + 4.1i along c."]}, "run_times": {"this_property": ["r²SCAN+rVV10 single point with independent-particle optics (8 atoms, 245 k-points, 134 bands, k·p interpolation between the k-points): 76 s on 4 vCPUs (AMD EPYC)."]}}